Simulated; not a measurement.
{"formula": "Ba5Gd8Co4O21", "space_group": "I4/m", "property": "phonon spectrum", "method": {"name": "harmonic phonons by finite displacements in r²SCAN+U", "program": "Our DFT code for the forces and phonopy 4.13 for the interpolation, with our own scripts for the force constants and sums", "known_error": "In our tests of r²SCAN, 11 of 136 crystals with a measured structure had an imaginary mode, and in 7 crystals whose lowest mode was at 20i to 73i cm⁻¹, VASP's lay within 9 cm⁻¹ of it."}, "notes": ["The force constants are from frozen waves at 4 distinct wavevectors, on a superlattice that is at least 11 Å across.", "The LO–TO splitting is from Born charges and ε∞ found by perturbation theory in our DFT code with PBEsol+U, on the crystal as relaxed in PBEsol+U, with a U of 3.32 eV on Co, so the longitudinal modes and the highest frequency are less sure than the rest.", "The optical frequencies at Γ are without the shift of the longitudinal modes.", "The zone's boundary is listed only where a wave doubles the cell.", "The dispersion's lines are in the reciprocal axes of the conventional cell, and run from Γ up to the wave that doubles the primitive cell. A point with * is interpolated, which is least sure for the lowest branches, and can make a real mode imaginary. At ζ = 0 the longitudinal modes have their shift for that direction. Only the lowest and the highest modes are listed, and … stands for the rest.", "A negative frequency is an imaginary one.", "Wavevectors q are in the reciprocal axes of the conventional cell. After ≡ comes the shortest equivalent one.", "The remaining notes are on the crystal's structure and ground state.", "In our tests on oxides, the gap in r²SCAN with a U missed measured ones by 0.5 eV on average, and was about as often too wide as too narrow.", "r²SCAN+U can choose the wrong magnetic order, or give one to a crystal that really has none."], "caution": "Some of these results are doubtful; see the notes after them.", "values": {"has_imaginary_modes": true, "most_imaginary_frequency_cm-1": -95, "most_imaginary_at": "q = (0, 0, 1) ≡ (1, 0, 0)", "highest_frequency_cm-1": 599, "optical_frequencies_at_gamma_cm-1": [-93, -72, -63, -63, 64, 76, 77, 77, 78, 78, 82, 85, 86, 87, 87, 93, 93, 96, 99, 113, 113, 113, 114, 114, 118, 125, 129, 131, 136, 136, 140, 150, 150, 151, 154, 154, 166, 166, 166, 171, 171, 173, 173, 177, 177, 184, 186, 189, 192, 203, 211, 211, 221, 225, 225, 229, 245, 249, 250, 250, 258, 259, 269, 269, 273, 273, 289, 293, 294, 297, 297, 299, 301, 330, 332, 333, 333, 339, 344, 347, 347, 358, 358, 362, 376, 376, 381, 387, 413, 413, 416, 421, 433, 438, 441, 441, 445, 460, 460, 467, 469, 485, 485, 528, 554, 560, 560, 564, 583, 586, 586], "highest_longitudinal_frequency_at_gamma_cm-1": 588, "frequencies_at_zone_boundary_cm-1": {"q = (0, 0, 1) ≡ (1, 0, 0)": [-95, -75, -75, -57, 54, 59, 59, 59, 59, 64, 67, 75, 81, 81, 84, 84, 93, 93, 94, 98, 99, 109, 109, 110, 110, 114, 120, 124, 126, 126, 128, 134, 137, 137, 141, 141, 144, 147, 148, 158, 166, 166, 169, 173, 174, 174, 176, 176, 185, 190, 193, 197, 197, 200, 216, 225, 236, 236, 236, 246, 246, 249, 249, 254, 259, 265, 270, 276, 282, 282, 294, 294, 296, 299, 299, 325, 330, 330, 336, 336, 338, 338, 358, 360, 366, 366, 368, 373, 393, 395, 401, 401, 418, 418, 428, 428, 430, 442, 442, 457, 460, 472, 479, 479, 516, 516, 530, 554, 554, 557, 573, 581, 581, 599], "q = (1/2, 1/2, 0)": [-88, -82, -73, -53, 44, 46, 53, 56, 71, 73, 78, 78, 81, 82, 86, 86, 89, 90, 93, 94, 95, 99, 100, 108, 111, 116, 117, 121, 123, 129, 131, 134, 135, 135, 136, 147, 155, 156, 157, 164, 166, 168, 171, 171, 175, 175, 177, 179, 179, 186, 191, 194, 195, 211, 212, 226, 226, 238, 242, 243, 244, 251, 252, 253, 261, 265, 272, 277, 280, 289, 290, 292, 296, 298, 305, 310, 329, 332, 340, 344, 347, 350, 351, 353, 360, 361, 368, 378, 379, 388, 407, 411, 418, 419, 420, 433, 439, 446, 447, 459, 460, 468, 469, 472, 508, 520, 533, 549, 555, 561, 574, 575, 591, 591], "q = (1/2, 0, 1/2)": [56, 56, 64, 66, 66, 68, 73, 76, 77, 78, 79, 82, 83, 85, 86, 92, 95, 100, 102, 102, 107, 110, 113, 116, 120, 122, 126, 129, 133, 133, 133, 143, 144, 146, 152, 162, 163, 164, 165, 167, 173, 174, 176, 191, 191, 193, 204, 204, 207, 210, 217, 218, 222, 222, 224, 227, 232, 233, 242, 244, 248, 250, 258, 260, 261, 275, 281, 282, 283, 291, 295, 311, 316, 325, 331, 336, 337, 342, 345, 362, 365, 366, 371, 374, 374, 375, 376, 388, 389, 392, 394, 399, 400, 406, 417, 426, 426, 429, 449, 453, 460, 461, 479, 510, 518, 520, 522, 542, 545, 548, 552, 560, 564, 578]}, "dispersion_cm-1": {"(ζ, 0, 0)": {"ζ = 0": [-93, -72, -63, -63, 0, 0, 0, 64, 76, 77, 77, 78, 79, 82, 85, 87, 87, 89, 93, "…", 564, 564, 583, 586, 588], "ζ = 1/2*": [-90, -82, -69, -56, 32, 38, 61, 65, 66, 68, 74, 76, 78, 82, 83, "…", 559, 573, 580, 584, 596], "ζ = 1": [-95, -75, -75, -57, 54, 59, 59, 59, 59, 64, 67, 75, 81, 81, 84, 84, 93, 93, 94, 98, "…", 554, 554, 557, 573, 581, 581, 599]}, "(ζ, ζ, 0)": {"ζ = 0": [-93, -72, -63, -63, 0, 0, 0, 64, 76, 77, 77, 78, 79, 82, 85, 87, 87, 89, 93, "…", 564, 564, 583, 586, 588], "ζ = 1/4*": [-90, -80, -67, -56, 26, 29, 43, 63, 67, 73, 77, 78, 81, 81, 87, "…", 561, 571, 579, 589, 590], "ζ = 1/2": [-88, -82, -73, -53, 44, 46, 53, 56, 71, 73, 78, 78, 81, 82, 86, "…", 561, 574, 575, 591, 591]}, "(0, 0, ζ)": {"ζ = 0": [-93, -63, -63, 0, 0, 0, 61, 64, 76, 77, 77, 78, 78, 82, 87, 87, 87, 88, 93, 93, 96, 99, "…", 554, 560, 560, 564, 583, 586, 586], "ζ = 1/2*": [54, 54, 63, 65, 65, 66, 75, 75, 78, 78, 81, 82, 83, 83, 88, 88, 95, 102, 102, 106, "…", 542, 544, 548, 548, 563, 563, 579], "ζ = 1": [-95, -75, -75, -57, 54, 59, 59, 59, 59, 64, 67, 75, 81, 81, 84, 84, 93, 93, 94, 98, "…", 554, 554, 557, 573, 581, 581, 599]}}, "density_of_states": {"bin_width_cm-1": 40, "percent_of_modes": [1, 8, 13, 10, 11, 8, 8, 6, 7, 8, 6, 4, 2, 5, 3], "percent_imaginary": 1.2}, "mean_frequency_cm-1": null, "zero_point_energy_meV_per_atom": null, "vibrational_entropy_J_per_K_mol_atoms": null, "isochoric_heat_capacity_J_per_K_mol_atoms": null}, "structure": {"cell": {"a": 13.887, "c": 5.772}, "sites": [["Ba", "2a", 0, 0, 0], ["Ba", "8h", 0.138, 0.4647, 0], ["Gd", "8h", 0.1663, 0.7515, 0], ["Gd", "8h", 0.3565, 0.589, 0], ["Co", "8h", 0.0412, 0.25, 0], ["O", "2b", 0, 0, 0.5], ["O", "8h", 0.036, 0.6278, 0], ["O", "16i", 0.0467, 0.8207, 0.2478], ["O", "16i", 0.1464, 0.2597, 0.2436]], "relaxed_in": "r²SCAN+U (U = 2.3 eV on Co)", "starting_structure": "a measured one from the Crystallography Open Database"}, "ground_state": {"method": "r²SCAN+U", "program": "our DFT code", "energy_above_hull_meV_per_atom": 0, "magnetic_order": "antiferromagnetic"}, "notes_on_the_results": {"notes": ["There are imaginary modes at 3 of the 4 wavevectors that were calculated. The lowest calculated mode is 95i cm⁻¹ at the zone-boundary point q = (0, 0, 1) ≡ (1, 0, 0). It has 69% of its kinetic energy on O and 13% on Ba. O moves furthest. So the crystal would distort at 0 K, unless zero-point motion prevents it. Heat can make such a structure stable, which harmonic phonons can't show.", "The sums over the modes don't count as values, since they need every mode to be real. With every imaginary mode, which is 1.2% of all, taken as a real one of the same size, the sums over the zone give a mean frequency of 258 cm⁻¹, a zero-point energy of 48.0 meV per atom, and at 298 K an entropy of 26.5 and a heat capacity of 21.4 J/(K·mol of atoms).", "The forces are those of its calculated antiferromagnetic order at 0 K."]}, "run_times": {"this_property": ["Our DFT code, r²SCAN+U single point, 148 runs (spin-polarised): from 66 s (76 atoms, 12 k-points) to 25 min (152 atoms, 6 k-points) on 16 vCPUs, summing to 24 h.", "Our DFT code, PBEsol+U single point, 3 runs (76 atoms, spin-polarised): from 13 s to 33 s (both of those: 8 k-points) on 16 vCPUs, summing to 78 s.", "Our DFT code, PBEsol+U search for the lowest filling of the orbitals (76 atoms, 4 k-points, spin-polarised, light settings): 2.7 min on 16 vCPUs (AMD EPYC).", "Our DFT code, PBEsol+U relaxation (76 atoms, 8 k-points, spin-polarised, 6 steps): 27 s on 16 vCPUs (AMD EPYC).", "Our DFT code, PBEsol+U single point with band energies, 2 runs (76 atoms, 63 k-points, spin-polarised): 2.5 min (bands at 5 k-points) and 3.5 min (bands at 50 k-points) on 16 vCPUs (Intel Xeon).", "Our DFT code, PBEsol+U DFPT permittivity and Born charges with their ground state (76 atoms, 16 k-points, 32-point k-mesh for the field's response in a reduced basis, spin-polarised): 40 min on 32 vCPUs (Intel Xeon).", "phonopy, phonon spectrum and thermal properties from given force constants (38 atoms): 19 s on 4 vCPUs (AMD EPYC).", "phonopy, phonon density of states from given force constants (38 atoms): 8 s on 4 vCPUs (AMD EPYC).", "phonopy, phonon dispersion from given force constants (38 atoms): 2 s on 4 vCPUs (AMD EPYC).", "Together these used 412 vCPU-hours."]}}